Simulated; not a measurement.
{"formula": "TaRhSi", "space_group": "Pnma", "property": "Seebeck coefficient against doping and temperature", "of": {"carriers": "holes"}, "method": {"name": "Boltzmann equation at a constant relaxation time, on HSE06's bands with spin–orbit coupling, as our own script fitted them to its levels and r²SCAN's", "program": "The DFT code and BoltzTraP2 26.3.1", "known_error": "In our tests on five undoped semimetals at 300 K, it had the wrong sign in two, and missed the measured coefficients by 8 to 79 μV/K, while it gave another, Fe₂VAl, a false gap of about 1 eV. In later tests with the DFT code on ScAs and WSi₂, whose bands overlap by over 1 eV, it had the right signs, and missed their small coefficients by up to 7 μV/K. Our only test on a doped crystal whose bands overlap by over 0.1 eV in r²SCAN was Cu₃SbSe₄, which is really a semiconductor, and there it missed measured coefficients by up to 370 μV/K."}, "notes": ["BoltzTraP2 interpolated the bands from 750 k-points that symmetry leaves distinct, and misses further points near the edges by about 4 meV.", "Each mass is that of one parabolic band with as many holes and the same conductivity or Seebeck coefficient. Those are of the holes alone, and count the undoped crystal's own among them.", "The values without an axis are for grains of all orientations side by side.", "While one sign of carrier conducts, the coefficient depends on how the relaxation time changes with energy, and not on its length. The second set of values has scattering in proportion to the density of states, which in doped crystals missed measurements by more, nearly always falling short, and sometimes had the wrong sign. Among undoped semimetals it had the measured sign in CoSi, NbP, NbAs, TaAs and ScAs, but on r²SCAN's bands not in Fe₂VAl.", "Doping only moves the Fermi level in the static crystal's bands, which is crude at 10²¹ per cm³. Phonon drag and polarons are left out, and whether the crystal can be so doped or so heated isn't calculated."], "caution": "Some of these results are doubtful; see the notes after them.", "values": {"net_doping_per_cm3": [1e+18, 1e+19, 1e+20, 1e+21], "seebeck_coefficient_microvolt_per_K": {"300 K": [9, 9, 10, 8], "600 K": [7, 7, 8, 12], "900 K": [2, 2, 4, 12]}, "seebeck_coefficient_with_scattering_by_density_of_states_microvolt_per_K": {"300 K": [-14, -14, -12, -6], "600 K": [-25, -25, -25, -20], "900 K": [-27, -27, -28, -31]}, "seebeck_coefficient_by_axis_microvolt_per_K": {"a": {"300 K": [16, 16, 16, 13], "600 K": [16, 16, 17, 18], "900 K": [11, 11, 12, 19]}, "b": {"300 K": [5, 5, 6, 11], "600 K": [1, 2, 3, 14], "900 K": [-3, -3, -1, 13]}, "c": {"300 K": [10, 9, 8, -3], "600 K": [7, 7, 7, 1], "900 K": [3, 3, 3, 3]}}, "conductivity_over_relaxation_time_1e18_per_ohm_m_s": {"300 K": [60, 60, 61, 68], "600 K": [62, 62, 62, 67], "900 K": [64, 64, 64, 67]}, "conductivity_over_relaxation_time_by_axis_1e18_per_ohm_m_s": {"a": {"300 K": [50, 50, 51, 62], "600 K": [51, 51, 52, 59], "900 K": [54, 54, 54, 58]}, "b": {"300 K": [81, 81, 82, 92], "600 K": [86, 86, 86, 92], "900 K": [91, 91, 91, 94]}, "c": {"300 K": [49, 49, 49, 50], "600 K": [48, 48, 48, 49], "900 K": [48, 48, 48, 49]}}, "undoped_seebeck_coefficient_microvolt_per_K": {"300 K": 9, "600 K": 7, "900 K": 2}, "undoped_seebeck_coefficient_with_scattering_by_density_of_states_microvolt_per_K": {"300 K": -14, "600 K": -25, "900 K": -27}, "undoped_seebeck_coefficient_by_axis_microvolt_per_K": {"a": {"300 K": 16, "600 K": 16, "900 K": 11}, "b": {"300 K": 5, "600 K": 1, "900 K": -3}, "c": {"300 K": 10, "600 K": 7, "900 K": 3}}, "undoped_conductivity_over_relaxation_time_1e18_per_ohm_m_s": {"300 K": 60, "600 K": 62, "900 K": 64}, "undoped_conductivity_over_relaxation_time_by_axis_1e18_per_ohm_m_s": {"a": {"300 K": 50, "600 K": 51, "900 K": 54}, "b": {"300 K": 81, "600 K": 86, "900 K": 91}, "c": {"300 K": 49, "600 K": 48, "900 K": 48}}, "undoped_carriers_of_each_sign_per_cm3": {"300 K": 5e+20, "600 K": 5.8e+20, "900 K": 7e+20}, "fermi_level_below_the_valence_band_top_eV": {"300 K": [0.33, 0.33, 0.34, 0.42], "600 K": [0.32, 0.32, 0.33, 0.41], "900 K": [0.31, 0.31, 0.32, 0.4]}, "conductivity_mass_in_electron_masses": {"300 K": [0.55, 0.55, 0.56, 0.7], "600 K": [0.64, 0.64, 0.65, 0.79], "900 K": [0.76, 0.76, 0.78, 0.92]}, "seebeck_mass_in_electron_masses": {"300 K": [1.5, 1.5, 1.5, 1.3], "600 K": [1.4, 1.4, 1.4, 1.2], "900 K": [1.3, 1.3, 1.3, 1.3]}, "highest_power_factor_over_relaxation_time_1e10_W_per_m_K2_s": {"300 K": 0.57, "600 K": 0.97, "900 K": 1.0}, "doping_at_that_power_factor_per_cm3": {"300 K": 2e+20, "600 K": 1e+21, "900 K": 1e+21}, "seebeck_coefficient_at_that_power_factor_microvolt_per_K": {"300 K": 10, "600 K": 12, "900 K": 12}, "overlap_of_these_bands_eV": 0.6}, "structure": {"cell": {"a": 6.378, "b": 3.737, "c": 7.293}, "sites": [["Ta", "4c", 0.0254, 0.25, 0.1728], ["Rh", "4c", 0.1444, 0.25, 0.5639], ["Si", "4c", 0.268, 0.25, 0.8755]], "relaxed_in": "r²SCAN", "starting_structure": "a measured one from the Crystallography Open Database"}, "ground_state": {"method": "r²SCAN", "program": "dft", "energy_above_hull_meV_per_atom": 0, "magnetic_order": "none"}, "notes_on_the_results": {"notes": ["The bands are r²SCAN's, corrected by a fit to HSE06's own levels at 54 k-points. Near the edges the fit misses a point that is left out of it by about 16 meV, on average.", "The bands have an overlap of 0.60 eV, against an overlap of 0.45 eV in r²SCAN with spin–orbit coupling. A narrow gap or an overlap can change much with the method, and these results with it.", "Within 0.3 eV of their top, the valence bands have maxima at Γ (one valley) and at a point near k = (0, 0, 0.38) (2 valleys, 0.24 eV lower). Here k is in the reciprocal axes of the conventional cell. Valleys with a barrier of under 15 meV between them count as one.", "If the real crystal has a gap, even HSE06 may leave it too narrow or closed, since the structure was relaxed without one, which can move the bonds that set it.", "The undoped crystal's own electrons and holes change the coefficient by 10 μV/K or more up to 10²¹ per cm³ at 300 K, up to 10²¹ at 600 K and up to 10²¹ at 900 K, and the second set's often at heavier doping and lower temperature too. Those values hang on the overlap, and on giving electrons and holes the same relaxation time.", "The undoped values hang on the overlap, and the coefficient above all on the assumption that electrons and holes have the same relaxation time. At 300, 600 and 900 K the two sets disagree even in its sign, so the bands alone don't settle it.", "The highest power factor is sought among the dopings of 10¹⁷ to 10²¹ per cm³ that give the coefficient the carriers' own sign, and leave the Fermi level within 0.5 eV of the overlap. At 900 K it is still rising at one of those limits. At 300, 600 and 900 K its coefficient is under 100 μV/K in size, so the carriers' own conduction of heat would leave a poor thermoelectric."]}, "run_times": {"this_property": ["r²SCAN+SOC single point with band energies, 15 runs (12 atoms, 320 k-points): from 22 s (bands at 12 k-points) to 45 s (bands at 84 k-points) on 16 vCPUs (AMD EPYC), summing to 8.2 min.", "Gaussian-process model of a hybrid's correction to the bands, 4 runs: 2 to 4 s each on 4 vCPUs (Intel Xeon), summing to 10 s.", "HSE06+SOC single point with band energies, 4 runs (12 atoms, 45 k-points, light settings): from 97 s (bands at 9 k-points) to 1.9 min (bands at 12 k-points) on 16 vCPUs (AMD EPYC), summing to 7.0 min.", "BoltzTraP2, band interpolation and Boltzmann transport (12 atoms, 11 bands, 750 irreducible k-points): 20 s on 4 vCPUs (Intel Xeon).", "BoltzTraP2, band interpolation and search for valleys (12 atoms, 11 bands, 750 irreducible k-points): 17 s on 4 vCPUs (Intel Xeon).", "Together these used 4.1 vCPU-hours."]}}